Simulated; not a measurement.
{"formula": "C11H15N5OS2", "space_group": "P-1", "property": "refractive index and optical absorption", "method": {"name": "r²SCAN+rVV10 by independent particles, moved to HSE06's gap, without excitons, local fields, phonons or spin–orbit coupling", "program": "dft", "known_error": "In our tests on three crystals of molecules or rare-gas atoms the refractive index was 6 to 9% too high, partly because their relaxed cells are denser than the measured ones."}, "notes": ["Local fields, which are strong in a molecule or a molecular ion, would lower the index most along its bonds, and can halve the birefringence, though they hardly changed a carbonate's.", "The onsets rest on HSE06's gap, which is too narrow in such crystals, and leave out excitons, which lower a real edge and so take back much of that error, or reverse it. In our two tests, that gap lay 0.3 and 0.4 eV above the measured edge of absorption.", "Coordinates of k are in the reciprocal axes of the conventional cell.", "The remaining notes are on the crystal's structure and ground state.", "In a crystal of molecules, the gap in r²SCAN+rVV10 was typically 35 to 45% narrower than by G₀W₀ in our tests."], "structure": {"cell": {"a": 8.701, "b": 9.85, "c": 9.91, "alpha": 58.38, "beta": 80.76, "gamma": 68.77}, "sites": [["C", "2i", 0.0054, 0.2051, 0.0454], ["C", "2i", 0.0645, 0.849, 0.7902], ["C", "2i", 0.0447, 0.6519, 0.7208], ["C", "2i", 0.1688, 0.7076, 0.758], ["C", "2i", 0.2061, 0.6067, 0.374], ["C", "2i", 0.2735, 0.7751, 0.6142], ["C", "2i", 0.3012, 0.4183, 0.3123], ["C", "2i", 0.2995, 0.171, 0.5858], ["C", "2i", 0.2801, 0.5586, 0.902], ["C", "2i", 0.315, 1.0042, 0.1516], ["C", "2i", 0.4544, 0.0894, 0.6843], ["H", "2i", 0.0285, 0.2441, 0.3869], ["H", "2i", -0.0401, 0.6142, 0.8168], ["H", "2i", 0.05, 0.3102, 0.0048], ["H", "2i", 0.0931, 0.7506, 0.0395], ["H", "2i", 0.1114, 0.546, 0.7019], ["H", "2i", 0.1583, 0.7294, 0.3641], ["H", "2i", 0.1966, 0.8811, 0.51], ["H", "2i", 0.192, 0.1647, 0.6598], ["H", "2i", 0.2095, 0.4951, 1.0027], ["H", "2i", 0.308, 0.1034, 0.5248], ["H", "2i", 0.3493, 0.3454, 0.2539], ["H", "2i", 0.3427, 0.6742, 0.5887], ["H", "2i", 0.3615, 0.8167, 0.6375], ["H", "2i", 0.3576, 0.599, 0.9406], ["H", "2i", 0.3606, 0.4654, 0.8706], ["O", "2i", 0.0369, 0.9968, 0.6901], ["N", "2i", 0.2132, 0.466, 0.5101], ["N", "2i", 0.2596, 0.5838, 0.2484], ["N", "2i", 0.2736, 0.3468, 0.4681], ["N", "2i", 0.3078, 0.1104, 0.196], ["N", "2i", 0.4394, 0.0553, 0.2905], ["S", "2i", 0.1654, 0.0355, 0.032], ["S", "2i", 0.5106, 0.1746, 0.7757]], "relaxed_in": "r²SCAN+rVV10", "starting_structure": "a measured one from the Crystallography Open Database"}, "values": {"refractive_index_at_long_wavelengths": 1.73, "electronic_permittivity": 3.0, "refractive_index_at_589_nm": 1.76, "refractive_index_at_589_nm_by_polarisation": {"at 42° from a": 1.65, "at 26° from c": 1.8, "at 52° from b": 1.84}, "birefringence_at_long_wavelengths": 0.169, "birefringence_at_589_nm": 0.185, "abbe_number": 30, "onset_of_direct_absorption_at_1_per_μm_eV": 4.53, "onset_above_band_gap_eV": 0.01, "onset_of_direct_absorption_at_10_per_μm_eV": 4.53, "direct_absorption_at_589_nm_per_μm": 0, "efficiency_of_an_ideal_solar_cell_0.5_μm_thick_by_direct_absorption_percent": 0.0}, "ground_state": {"method": "r²SCAN+rVV10", "program": "dft", "energy_above_hull_meV_per_atom": 244, "magnetic_order": "none"}, "notes_on_the_results": {"notes": ["Every transition is moved up by 0.88 eV, which makes the least direct gap 4.53 eV, as in HSE06. That is also its band gap, to within 0.02 eV.", "The transition across r²SCAN+rVV10's least direct gap, at the zone-boundary point k = (0.5, 0, −0.5), is weak: its Kane energy 2|p|²/m is 0.83 eV, as a mean over polarisations. The first transition at that point whose mean Kane energy is 1 eV or more lies 1.98 eV higher. But absorption is strong just above that gap, so the transition across the least direct gap doesn't describe the edge.", "Some polarisation reaches 1 per μm at 4.53 eV, and at 5.10 eV all of them do, a spread of 0.57 eV. The first polarisation lies at 31° from a and the last at 37° from a, 67° apart.", "Up to 12 eV, the mean ε₂, smoothed by 0.1 eV, has peaks of 1.8 at 4.7 eV, 2.5 at 6.7 eV, 2.7 at 7.5 eV and 2.3 at 8.6 eV.", "The remaining notes are on the crystal's structure and ground state.", "Its volume ends 8% smaller than in the measured structure from which it began. The calculation leaves out thermal and zero-point expansion."]}, "run_times": {"this_property": ["HSE06 single point with band energies (68 atoms, 8 k-points, bands at 5 k-points): 35 s on 32 vCPUs (Intel Xeon).", "r²SCAN+rVV10 single point with independent-particle optics (68 atoms, 36 k-points, 266 bands, k·p interpolation between the k-points): 41 s on 16 vCPUs (AMD EPYC).", "r²SCAN+rVV10 single point with independent-particle optics (68 atoms, 36 k-points, 1 k-point for the optics, 103 empty bands): 29 s on 16 vCPUs (AMD EPYC).", "Together these used 37 vCPU-minutes."]}}